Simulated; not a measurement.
{"formula": "CaPt2Au10", "space_group": "Fmmm", "property": "plasma frequency and Fermi velocity", "method": {"name": "r²SCAN", "program": "The DFT code and BoltzTraP2 26.3.1", "known_error": "In our tests on 28 metals, its plasma frequencies missed the measured ones by 13% in the median and were mostly too high, most of all in the magnets Fe and FeSn, at 1.7 and 2.6 times the measured."}, "notes": ["BoltzTraP2 interpolated the bands from 2835 irreducible k-points. The sums over the Fermi surface are at 300 K, without spin–orbit coupling. The plasma frequency is Drude's, unscreened. All electrons are taken to have one mean free path λ, which isn't calculated. Correlations that make electrons heavier are left out."], "values": {"plasma_frequency_eV": 4.69, "rms_fermi_velocity_1e5_m_per_s": 7.68, "resistivity_times_mean_free_path_1e-16_ohm_m2": 18.2, "lowest_plasma_frequency_eV": 4.0, "highest_plasma_frequency_eV": 5.08, "resistivity_times_mean_free_path_along_best_axis_1e-16_ohm_m2": 16.1, "resistivity_times_mean_free_path_along_worst_axis_1e-16_ohm_m2": 23.4}, "structure": {"cell": {"a": 5.738, "b": 13.019, "c": 13.085}, "sites": [["Ca", "4a", 0, 0, 0], ["Pt", "8d", 0.25, 0, 0.25], ["Au", "8e", 0.25, 0.25, 0], ["Au", "16m", 0, 0.1086, 0.3901], ["Au", "16m", 0, 0.1667, 0.1708]], "relaxed_in": "r²SCAN", "starting_structure": "a calculated one from the Alexandria database"}, "ground_state": {"method": "r²SCAN", "program": "dft", "energy_above_hull_meV_per_atom": 38, "magnetic_order": "none"}, "notes_on_the_results": {"notes": ["The plasma frequency is 5.08 eV along b, 4.91 along c and 4.00 along a, with a root mean square of 4.69. On their own k-mesh, these sums have 0.27 states per eV and atom at the Fermi level.", "The resistivity times λ is 16.1 × 10⁻¹⁶ Ω m² along b, 16.7 along c and 23.4 along a, with a harmonic mean of 18.2."]}, "run_times": {"this_property": ["r²SCAN single point with band energies, 13 runs (13 atoms, 180 k-points): from 16 s (bands at 160 k-points) to 91 s (bands at 407 k-points) on 16 vCPUs, summing to 11 min.", "BoltzTraP2, band interpolation and Boltzmann transport, 5 runs (13 atoms, 6 bands): from 7 s (160 irreducible k-points) to 61 s (2,835 irreducible k-points) on 4 vCPUs (AMD EPYC), summing to 1.7 min.", "Together these used 3.2 vCPU-hours."]}}